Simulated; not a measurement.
{"formula": "TiPd5Au2", "space_group": "I4/mmm", "property": "electric field gradients and quadrupole couplings", "method": {"name": "r²SCAN", "program": "our DFT code", "known_error": "These runs use's own PAW data, which differ from the ground state's."}, "notes": ["The gradients are for atoms at rest. Vzz is the tensor's principal value of largest size. A coupling is the size of eQVzz/h, for the isotope's tabulated quadrupole moment Q (Stone, IAEA, INDC(NDS)-0833, 2021). A site's number counts its element's sites in the structure's order.", "Spin–orbit coupling is left out, which can move the gradients at and beside Au. In our tests it moved some heavy elements' by next to nothing, and Bi's in Bi₂Se₃ by over half."], "caution": "Some of these results are doubtful; see the notes after them.", "structure": {"cell": {"a": 4.006, "c": 15.461}, "sites": [["Ti", "2a", 0, 0, 0], ["Pd", "2b", 0, 0, 0.5], ["Pd", "8g", 0, 0.5, 0.1179], ["Au", "4e", 0, 0, 0.2521]], "relaxed_in": "r²SCAN", "starting_structure": "a guess, made by putting other elements into another crystal's structure, and relaxing or resizing it with learned potentials"}, "values": {"sites": {"Ti": {"Vzz_1e21_V_per_m2": -0.56, "asymmetry": 0.0, "isotope": "49Ti", "quadrupole_coupling_size_MHz": 3.35, "highest_NQR_line_MHz": 0.719}, "Pd1": {"Vzz_1e21_V_per_m2": -7.86, "asymmetry": 0.0, "isotope": "105Pd", "quadrupole_coupling_size_MHz": 125, "highest_NQR_line_MHz": 37.6}, "Pd2": {"Vzz_1e21_V_per_m2": -5.72, "asymmetry": 0.11, "isotope": "105Pd", "quadrupole_coupling_size_MHz": 91.3, "highest_NQR_line_MHz": 27.3}, "Au": {"Vzz_1e21_V_per_m2": 3.57, "asymmetry": 0.0, "Vzz_axis": "along c", "isotope": "197Au", "quadrupole_coupling_size_MHz": 47.2, "highest_NQR_line_MHz": 23.6}}}, "ground_state": {"method": "r²SCAN", "program": "our DFT code", "energy_above_hull_meV_per_atom": 4, "magnetic_order": "none"}, "notes_on_the_results": {"notes": ["By Löwdin's projections in our DFT code, Au's d orbitals hold 9.74 electrons, and dxy + dx²−y² − (dxz + dyz)/2 − dz² is +0.01, with z along the axis of Vzz. These counts move charge from anions to cations, so they compare only between sites with like neighbours, and to about 0.03 electron. A positive imbalance makes Vzz more positive, but uneven p orbitals, which aren't counted, often outweigh it.", "The gradient at Pd1 and Pd2 is what is left of large parts that cancel. In our repeats of gradients over 0.3 × 10²¹ V/m² that passed our other checks, our DFT code's and VASP's sizes differed by over a quarter at 3 of 36 sites of Pd.", "The gradient at Au is less sure than the known error says. Those of linear gold(I) were 11 to 38% too small, and those of square-planar gold(III) up to 1.9 mm/s off, most of all where the measured one is near zero.", "At Ti, Pd1 and Pd2, a coarser mesh of k-points may change the gradient by up to a quarter, or by 0.04 × 10²¹ V/m² where it is small."]}, "run_times": {"this_property": ["Our DFT code, r²SCAN single point with electric field gradients (8 atoms, 3,087 k-points): 82 s on 4 vCPUs (Intel Xeon).", "Our DFT code, r²SCAN single point with electric field gradients on a coarser k-mesh as a check (8 atoms, 1,728 k-points): 47 s on 4 vCPUs (Intel Xeon).", "Our DFT code, r²SCAN single point (8 atoms, 800 k-points): 24 s on 4 vCPUs (AMD EPYC).", "Together these used 10 vCPU-minutes."]}}